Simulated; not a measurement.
{"formula": "Be3Mn4Si3O12S", "space_group": "P-43n", "property": "relaxed structure and ground state", "method": {"name": "SCAN", "program": "VASP 6.6.1", "in_general": "The crystal is relaxed with density functional theory in VASP, a plane-wave PAW code, using SCAN, a meta-GGA functional, with spin. DFT starts from a learned potential's guess (PET-MAD or PET-OMat) where that lies near the starting structure, and from the starting structure too where the guess goes far. A few collinear magnetic orders are tried wherever a moment survives, and the relaxation keeps the starting symmetry unless such an order lowers it. All this is at 0 K, for perfectly ordered crystals, without zero-point energy, spin–orbit coupling, a Hubbard U or long-range dispersion forces. VASP gives the energies, forces and stresses, and our own optimiser moves the atoms and the cell, with the stress corrected for the finite cutoff."}, "values": {"volume_Å3_per_atom": 12.15, "density_g_per_cm3": 3.3, "formation_energy_eV_per_atom": -2.604, "band_gap_eV": 3.35, "least_direct_gap_eV": 3.39, "magnetic_order": "antiferromagnetic", "net_spin_moment_μB_per_formula_unit": 0.0, "largest_atomic_spin_moment_μB": 4.03}, "structure": {"cell": {"a": 8.238}, "sites": [["Be", "6c", 0.25, 0.5, 0], ["Mn", "8e", 0.1683, 0.1683, 0.1683], ["Si", "6d", 0.25, 0, 0.5], ["O", "24i", 0.0855, 0.3597, 0.6405], ["S", "2a", 0, 0, 0]], "relaxed_in": "SCAN", "starting_structure": "a calculated one from the Materials Project", "before_relaxation": {"space_group": "P-43n", "cell": {"a": 8.387}, "sites": [["Be", "6c", 0.25, 0.5, 0], ["Mn", "8e", 0.1713, 0.1713, 0.1713], ["Si", "6d", 0.25, 0, 0.5], ["O", "24i", 0.0818, 0.3583, 0.6416], ["S", "2a", 0, 0, 0]]}}, "notes_on_the_results": {"notes": ["Relaxed Be₃Mn₄Si₃O₁₂S: space group P-43n, 46 atoms in the primitive cell, 12.15 Å³ per atom, 3.30 g/cm³", "Neighbours: Be has 4 O at 1.63 Å [BeO₄ tetrahedron]. Mn has 3 O at 2.05 Å and 1 S at 2.40 Å [MnO₃S tetrahedron, angles 102 to 116°]. Si has 4 O at 1.63 Å [SiO₄ tetrahedron]. O has 1 Si at 1.63 Å, 1 Be at 1.63 Å and 1 Mn at 2.05 Å. S has 4 Mn at 2.40 Å. The shortest Be–Si distance is 2.91 Å, Be–Mn 3.14 Å, Mn–Si 3.14 Å and Mn–Mn 3.92 Å.", "Formation energy: −2.604 eV per atom, from hcp Be (space group P6_3/mmc), antiferromagnetic δ-Mn (space group Im-3m, not its usual form), Si (space group Fd-3m), O₂ molecules and orthorhombic S₈ (space group Fddd).", "Magnetism: antiferromagnetic, with no net moment. Spins are opposed in 2/3 of the Mn–Mn pairs at 3.92 Å and in 2/3 at 4.54 Å. The spins form alternating (100) layers, 1.4 to 2.8 Å apart. The moments within atomic spheres, whose radii are about 0.4 of each atom's shortest bond and so grow with it, are Mn ±4.03, O ±0.03 μB. A doubled cell would be over our limit of 80 atoms, so spins that are one cell apart were parallel in every start.", "This is the lowest state found from four collinear starts. On the structure relaxed from parallel spins, rougher runs with fewer k-points give the states these energies in meV per Mn, by the share of Mn–Mn pairs that are opposed: this order (2/3 at 3.97 Å and 2/3 at 4.53 Å), −31; 2/3 at 3.97 Å and 1/3 at 4.53 Å, −30; none at 3.97 Å and all at 4.53 Å, −1.3; parallel, 0. With each relaxed and with the full k-points, this state lies 34 meV per Mn below parallel spins.", "Band gap (SCAN): 3.35 eV, indirect, from M to Γ. The least direct gap is 3.39 eV, at Γ."]}, "run_times": {"this_calculation": ["The learned potential PET-OMat, first guess at the structure, which DFT may not use (46 atoms): 10 s on 4 vCPUs (Intel Xeon).", "VASP, SCAN single point, 7 runs (46 atoms, spin-polarised): from 6.9 min (3×3×3 k-mesh, light settings) to 26 min (36 k-points) on 16 vCPUs, summing to 96 min.", "The learned potential PET-OMat, finite-difference Hessian to precondition DFT's relaxation, 2 runs (46 atoms): 8 to 12 s each on 4 vCPUs (Intel Xeon).", "VASP, SCAN relaxation (46 atoms, 3×3×3 k-mesh, spin-polarised, 4 steps): 46 min on 16 vCPUs (AMD EPYC).", "VASP, SCAN relaxation (46 atoms, 3×3×3 k-mesh, spin-polarised, 4 steps): 30 min on 32 vCPUs (Intel Xeon).", "VASP, SCAN single point with band energies (46 atoms, 36 k-points, bands at 110 k-points, spin-polarised): 77 min on 32 vCPUs (AMD EPYC).", "Together these used 95 vCPU-hours."]}}